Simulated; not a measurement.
{"formula": "Sr2MnAs2", "space_group": "Ibam", "property": "magnetic ordering temperature, exchange couplings and magnons", "method": {"name": "r²SCAN linear response, with a classical Monte Carlo", "program": "The DFT code and UppASD 6.0.2"}, "notes": ["These values belong to the calculated collinear order, which may well not be the real one, and another order would have others.", "The spins are turned slightly, with all the electrons free to relax, and the energy is mapped on E = −Σ J e·e over pairs of unit vectors, so a positive J favours parallel spins.", "The model leaves out anisotropy, which can hold a collinear order against a small gain.", "The Curie–Weiss temperature is much rougher than an ordering temperature, and can have the wrong sign where couplings compete.", "A coupling's neighbours are the number of such pairs that an atom of its first site has, on average.", "With the same couplings, quantum spins S would have mean-field and Curie–Weiss temperatures (S + 1)/S times as large as these classical ones.", "The remaining notes are on the crystal's structure and ground state.", "Without a U, the gap in r²SCAN+rVV10 of a compound with moments on an open d shell can be several times too narrow.", "r²SCAN+rVV10 can choose the wrong magnetic order, or give one to a crystal that really has none."], "caution": "Some of these results are doubtful; see the notes after them.", "structure": {"cell": {"a": 6.72, "b": 12.798, "c": 6.26}, "sites": [["Sr", "8j", 0.1847, 0.3575, 0], ["Mn", "4a", 0, 0, 0.25], ["As", "8j", 0.2134, 0.1117, 0]], "relaxed_in": "r²SCAN+rVV10", "starting_structure": "a calculated one, made by putting other elements into a structure from the Materials Project or the Crystallography Open Database and relaxing it with the learned potential PET-OMat"}, "values": {"neel_temperature_K": null, "mean_field_temperature_K": 728, "curie_weiss_temperature_K": -800, "model_keeps_the_order": false, "magnon_bandwidth_meV": null, "mean_spins_with_what_they_induce_μB": {"Mn": 4.76}, "chief_couplings": [{"pair": "Mn–Mn", "distance_Å": 3.13, "neighbours": 2, "spins": "opposed", "J_meV": -96.3}, {"pair": "Mn–Mn", "distance_Å": 6.26, "neighbours": 2, "spins": "parallel", "J_meV": -3.7}, {"pair": "Mn–Mn", "distance_Å": 6.72, "neighbours": 2, "spins": "opposed", "J_meV": -0.8}, {"pair": "Mn–Mn", "distance_Å": 7.23, "neighbours": 4, "spins": "half opposed", "J_meV": -0.3}]}, "ground_state": {"method": "r²SCAN+rVV10", "program": "dft", "energy_above_hull_meV_per_atom": 0, "magnetic_order": "antiferromagnetic"}, "notes_on_the_results": {"notes": ["In this calculation it is an insulator.", "All of one atom's couplings add up to: Mn +188 meV. In such a sum each counts as positive where it favours this order. The model fades them out between 7 and 14 Å, and each sum is of the faded ones, though the chief couplings are given whole. In the model, parallel spins lie 197 meV per spin above this order, with the structure held.", "Cooled in UppASD, the model ends in a spiral or canted state, 0.13 meV per spin below this order. That gain is 0.1% of the cooled state's energy. In that state the Mn–Mn pairs at 7.23 Å that are parallel in this order have a mean cosine of −0.30, and the Mn–Mn pairs at 9.56 Å that are parallel in this order have a mean cosine of −0.30.", "In a classical Monte Carlo (UppASD) the cooled state orders at 90 K, against 728 K in mean field. Since that state isn't the collinear order that was calculated, only the mean-field figure, which is nearly the same for both, is given as a value. Its couplings of over a twentieth of the strongest join the spins only into chains. The Monte Carlo's figure then rests on what little holds the order together, and on the shape of the sample that was simulated, so it isn't given as a value. Whether and where the real crystal orders would also depend on quantum fluctuations and on the anisotropy, which is left out.", "The response is on a k-mesh of 50 points, with a smearing of 0.05 eV.", "For Cr, Mn, Fe and Ni, r²SCAN's couplings are usually too strong (judging by Alaei et al., arXiv:2504.15764). Classical spins order too low, which partly hides that in the temperature."]}, "run_times": {"this_property": ["r²SCAN single point (20 atoms, 30 k-points, spin-polarised, light settings): 9 s on 16 vCPUs (AMD EPYC).", "r²SCAN single point with exchange couplings (20 atoms, 50 k-points, spin-polarised): 3.7 min on 16 vCPUs (Intel Xeon).", "UppASD, classical Heisenberg Monte Carlo temperature scan with the model's ground state and spin waves (4 spins and 164 couplings per cell, supercells of some thousands of spins): 4.1 min on 2 vCPUs (AMD EPYC).", "Together these used 69 vCPU-minutes."]}}